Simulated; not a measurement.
{"formula": "La2NiPtO6", "space_group": "P2_1/c", "property": "lattice thermal conductivity", "of": {"temperature_K": 300}, "method": {"name": "the phonons' Boltzmann equation with three-phonon, four-phonon and isotope scattering but none by spins, and wave-like tunnelling between branches, on forces from r²SCAN+U", "program": "The DFT code, phono3py 4.13 and FourPhonon 1.3, with our own scripts for the force constants", "known_error": "In our test of r²SCAN near 300 K on 44 crystals that are bonded in three dimensions, it lay typically 13% above single crystals' measured values and 50% above polycrystals', and one in ten was off by a factor of 2. None of those was a metal or a magnet, or held hydrogen."}, "notes": ["Ni and Pt are ordered here on sites with like surroundings, over which a real sample may mix them at random. The conductivity is the ordered model's. Scattering by disorder is left out, so the disordered alloy's may be several times lower, above all where it mixes unlike masses.", "The conductivity is a mean over directions, for the perfect lattice as it is at 0 K, whether or not that survives to this temperature.", "The force constants were fitted to the forces in 36 randomly displaced supercells, with Born charges found by perturbation theory with PBEsol+U, on the crystal as relaxed in that, with a U of 6.2 eV on Ni.", "The forces are those of the antiferromagnetic state that was calculated, at 0 K. Heat that the spins carry is left out, and so is their scattering of phonons. That scattering would lower the lattice's part, above all where the spins are disordered. In our test at 300 K, MnF₂, MnO and MnTe, and NiO and Fe₂O₃ with a U, came out at 0.7 to 1.4 times their measured conductivities, but Cr₂O₃ at 3.4 times.", "The strongest bonds set the cubic forces' share, which says little of a loosely held atom.", "The carriers' medians are weighted by the heat that each mode carries, and that of the free path needn't be the product of the other two. These medians follow whichever modes still carry the heat, so more scattering can raise them.", "Branches are counted from the lowest at each wavevector.", "The phonons' mesh has 315 wavevectors, and a listed mode's share of the heat is that of all its equivalent wavevectors together. The modes nearest Γ also stand for the longer waves that the mesh misses, so their shares, and those of the lowest frequencies, depend on the mesh.", "Tunnelling between branches is in the conductivity, and is left out of the shares of the heat and of the medians.", "The grains' walls are taken to scatter every phonon. The values by axis within one grain have the bulk crystal's tunnelling.", "The heat capacity and the diffusivity too are the vibrations' alone.", "Wavevectors q are in the reciprocal axes of the conventional cell.", "The values leave out spin–orbit coupling.", "The remaining notes are on the crystal's structure and ground state.", "In our tests on oxides of divalent Mn or Ni, the gap in r²SCAN with a U was mostly too narrow, by up to 1.8 eV.", "With spin–orbit coupling a gap in r²SCAN+U is usually too narrow, so it needn't be nearer the real one than the gap without.", "r²SCAN+U can choose the wrong magnetic order, or give one to a crystal that really has none."], "caution": "The crystal's structure or ground state is in some doubt; see the notes after the results.", "structure": {"cell": {"a": 5.572, "b": 5.669, "c": 9.666, "beta": 125.1}, "sites": [["La", "4e", 0.2387, 0.0488, 0.7495], ["Ni", "2a", 0, 0, 0], ["Pt", "2d", 0.5, 0, 0.5], ["O", "4e", 0.1616, 0.2046, 0.4539], ["O", "4e", 0.2508, 0.7092, 0.4533], ["O", "4e", 0.3386, 0.02, 0.2516]], "relaxed_in": "r²SCAN+U (U = 2.4 eV on Ni)", "starting_structure": "a calculated one from the Open Quantum Materials Database"}, "values": {"conductivity_W_per_m_K": 4.7, "conductivity_by_axis_W_per_m_K": {"a": 5.0, "b": 4.1, "c": 5.0}, "principal_conductivities_W_per_m_K": [4.1, 4.9, 5.2], "isotopically_pure_conductivity_W_per_m_K": 4.7, "conductivity_in_100_nm_grains_W_per_m_K": 3.1, "conductivity_by_axis_within_one_100_nm_grain_W_per_m_K": {"a": 3.2, "b": 2.9, "c": 3.2}, "frequency_below_which_heat_is_carried_in_100_nm_grains_cm-1": {"50%": 63, "90%": 163}, "percent_of_heat_by_the_lowest_three_branches_in_100_nm_grains": 66, "lattice_thermal_diffusivity_mm2_per_s": 1.8, "isochoric_heat_capacity_MJ_per_m3_K": 2.69, "heat_carriers": {"median_free_path_nm": 47, "median_speed_km_per_s": 2.7, "median_lifetime_ps": 15, "percent_of_heat_capacity_that_carries_half_the_heat": 0.56}, "frequency_below_which_heat_is_carried_cm-1": {"50%": 51, "90%": 145}, "percent_of_heat_by_frequency_cm-1": {"0 to 25": 12, "25 to 50": 36, "50 to 75": 27, "75 to 100": 10, "100 to 125": 3, "125 to 150": 3, "150 to 175": 4, "175 to 200": 0, "200 to 225": 0, "over 225": 5}, "percent_of_heat_by_branch": {"1": 25, "2": 25, "3": 27, "4": 3, "5": 4, "6": 1, "7 to 60": 15}, "modes_that_carry_the_most_heat": [{"branch": 3, "at": "q = (1/9, 0, −1/5)", "equivalent_wavevectors": 2, "frequency_cm-1": 41, "speed_km_per_s": 5.2, "lifetime_ps": 44, "percent_of_heat": 4.8}, {"branch": 3, "at": "q = (1/9, 0, 0)", "equivalent_wavevectors": 2, "frequency_cm-1": 44, "speed_km_per_s": 5.3, "lifetime_ps": 35, "percent_of_heat": 4.1}, {"branch": 3, "at": "q = (0, 1/7, 1/5)", "equivalent_wavevectors": 4, "frequency_cm-1": 63, "speed_km_per_s": 4.9, "lifetime_ps": 17, "percent_of_heat": 3.0}, {"branch": 3, "at": "q = (0, 0, 1/5)", "equivalent_wavevectors": 2, "frequency_cm-1": 49, "speed_km_per_s": 5.6, "lifetime_ps": 22, "percent_of_heat": 2.9}, {"branch": 3, "at": "q = (1/9, 1/7, −1/5)", "equivalent_wavevectors": 4, "frequency_cm-1": 60, "speed_km_per_s": 4.9, "lifetime_ps": 15, "percent_of_heat": 2.8}, {"branch": 3, "at": "q = (1/9, 1/7, 0)", "equivalent_wavevectors": 4, "frequency_cm-1": 63, "speed_km_per_s": 4.9, "lifetime_ps": 15, "percent_of_heat": 2.7}, {"branch": 3, "at": "q = (0, 1/7, 0)", "equivalent_wavevectors": 2, "frequency_cm-1": 39, "speed_km_per_s": 4.3, "lifetime_ps": 25, "percent_of_heat": 2.3}, {"branch": 2, "at": "q = (0, 0, 1/5)", "equivalent_wavevectors": 2, "frequency_cm-1": 24, "speed_km_per_s": 2.9, "lifetime_ps": 58, "percent_of_heat": 2.0}], "heat_capacity_weighted_anharmonic_linewidth_percent_of_frequency": 2.5, "cubic_forces_at_classical_thermal_displacements_percent_of_harmonic": 17, "four_phonon_percent_of_heat_carrying_phonons_scattering": 5, "tunnelling_percent_of_conductivity": 7}, "ground_state": {"method": "r²SCAN+U", "program": "dft", "energy_above_hull_meV_per_atom": 0, "magnetic_order": "antiferromagnetic"}, "notes_on_the_results": {"notes": ["The direction of the lowest principal value lies along b.", "The conductivity would be 5% higher without four-phonon scattering, and unchanged in the relaxation-time approximation.", "Our own correction for the longest sound waves, which phono3py's mesh samples poorly, gives 17% of the conductivity.", "Tunnelling isn't calculated again for the mean values without four-phonon scattering, with one isotope of each element and in grains, but is held at 0.35 W/(m K).", "By the fitted force constants, the lowest optical mode at Γ is 79 cm⁻¹, with 77% of its kinetic energy on La and 14% on Pt; and the lowest mode of the waves that double the cell, at q = (0, 0, 1/2), is 55 cm⁻¹, moving the atoms mostly along a, with 52% of its kinetic energy on La, 27% on Pt and 14% on O.", "A separate calculation of its harmonic spectrum, by frozen waves, found no imaginary mode at its own wavevectors.", "The remaining notes are on the crystal's structure and ground state.", "The ground state's band edges weren't searched for again with spin–orbit coupling, so its gap with that may be too wide."]}, "run_times": {"this_property": ["Drawing of randomly displaced supercells: 2 s on 4 vCPUs (AMD EPYC).", "r²SCAN+U single point, 40 runs (spin-polarised): from 55 s (120 atoms, 3 k-points) to 5.9 min (200 atoms, 6 k-points) on 16 vCPUs (AMD EPYC), summing to 84 min.", "PBEsol+U single point (40 atoms, 16 k-points, spin-polarised): 50 s on 4 vCPUs (AMD EPYC).", "PBEsol+U single point (40 atoms, 80 k-points, spin-polarised): 36 s on 16 vCPUs (AMD EPYC).", "PBEsol+U relaxation (40 atoms, 16 k-points, spin-polarised, 5 steps): 29 s on 16 vCPUs (Intel Xeon).", "PBEsol+U single point with band energies, 3 runs (40 atoms, 80 k-points, spin-polarised): from 40 s (bands at 17 k-points) to 76 s (bands at 38 k-points) on 16 vCPUs, summing to 3.0 min.", "PBEsol+U DFPT permittivity and Born charges with their ground state (40 atoms, 32 k-points, 128-point k-mesh for the field's response in a reduced basis, spin-polarised): 13 min on 32 vCPUs (AMD EPYC).", "phono3py and FourPhonon, phonon Boltzmann transport with three-phonon scattering and randomly sampled four-phonon processes, after a fit of force constants to given forces (20 atoms, 315 three-phonon q-points): 5.7 min on 16 vCPUs (Intel Xeon).", "Together these used 32 vCPU-hours."]}}